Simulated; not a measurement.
{"formula": "Tl2PaBr6", "space_group": "P2_1/c", "property": "effective masses", "method": {"name": "r²SCAN+rVV10 without spin–orbit coupling or phonons, as the bare bands' conductivity masses, averaged over each edge's carriers at 300 K", "program": "The DFT code and BoltzTraP2 26.3.1"}, "notes": ["A carrier's mass is the harmonic mean over directions.", "The distance to the next band is the least at one k-point, among the states within 0.1 eV of the edge.", "A density-of-states mass is that of one band with both spins which would hold as many carriers.", "The moments are held in their order, which a real crystal may have lost at 300 K. Another order, even of nearly the same energy, can halve or double a heavy mass.", "Values are capped at 50 mₑ. A heavier mass is only rough, and the interpolation's noise can make it far too light.", "In reality an actinide's 5f bands are much changed by spin–orbit coupling and by correlation, which are left out, so the figures for any edge that is made of them are only a rough guide.", "Coordinates of k are in the reciprocal axes of the conventional cell.", "The remaining notes are on the crystal's structure and ground state.", "Few compounds of Pa have been made, so a missing competing phase is likelier than usual.", "A partly filled 5f shell has several states in r²SCAN, and a calculation can end in one that is up to 0.1 eV per atom above the lowest, with another gap and another ranking of the magnetic orders.", "r²SCAN puts the filled 5f levels of protactinium too high and the empty ones too low, so the real gap may be much wider than r²SCAN's, as it was by 1.5 to 2 eV in our tests of three dioxides.", "With spin–orbit coupling a gap in r²SCAN+rVV10 is usually too narrow, so it needn't be nearer the real one than the gap without.", "r²SCAN+rVV10 can choose the wrong magnetic order, or give one to a crystal that really has none."], "caution": "Some of these results are doubtful; see the notes after them.", "values": {"electron_mass_mₑ": 17, "electron_masses_by_direction_mₑ": {"at 3° from the normal to the ab plane": 15, "along b": 16, "at 3° from a": 19}, "electron_density_of_states_mass_mₑ": 9.1, "effective_density_of_conduction_states_at_300_K_per_cm3": 6.9e+20, "conduction_bottom_at": "zone-boundary point k = (0.5, 0, 0)", "distance_to_the_next_conduction_band_of_its_spin_eV": 0.0, "distance_to_the_conduction_bottom_of_the_other_spin_eV": 0.43, "hole_mass_mₑ": "over 50", "hole_masses_by_direction_mₑ": {"at 13° from the normal to the bc plane": "over 50", "along b": "over 50", "at 13° from c": "over 50"}, "hole_density_of_states_mass_mₑ": 13, "effective_density_of_valence_states_at_300_K_per_cm3": 1.2e+21, "valence_top_at": "Γ", "distance_to_the_next_valence_band_of_its_spin_eV": 0.0, "distance_to_the_valence_top_of_the_other_spin_eV": 2.01}, "structure": {"cell": {"a": 7.413, "b": 7.971, "c": 12.792, "beta": 124.17}, "sites": [["Tl", "4e", 0.278, 0.0826, 0.7524], ["Pa", "2a", 0, 0, 0], ["Br", "4e", 0.167, 0.0132, 0.2575], ["Br", "4e", 0.2313, 0.7018, 0.0424], ["Br", "4e", 0.3545, 0.1909, 0.0436]], "relaxed_in": "r²SCAN+rVV10", "starting_structure": "a calculated one from the Alexandria database"}, "ground_state": {"method": "r²SCAN+rVV10", "program": "dft", "energy_above_hull_meV_per_atom": 0, "magnetic_order": "ferromagnetic", "kind_of_order_is_decided_in_this_method": false}, "notes_on_the_results": {"notes": ["Holes, whose edge lies at Γ: 90 mₑ at 13° from the normal to the bc plane, 130 along b and 170 at 13° from c, with a harmonic mean of 120. Their density-of-states mass, that of one band with both spins which would hold as many carriers as all their valleys do, is 13.0 mₑ. At the edge's own wavevector, the next band of its spin lies 0.04 eV lower. Among the states within 0.1 eV of the edge, that vertical distance falls to zero. The other spin's edge lies about 2.01 eV lower.", "The gap of these bands, 1.21 eV, is well under HSE06's, 3.23, so their edges may be other states than the real ones, or have other shapes.", "The remaining notes are on the crystal's structure and ground state.", "The ground state's moments on protactinium are the spins alone, without the orbital moments that spin–orbit coupling brings. The real moments on protactinium, and their order, may be quite different, or they may vanish.", "The magnetic order is undecided, since the lowest states are too close to rank with confidence. The spins lie 7.4 Å or more apart and hardly couple, so they would be paramagnetic at all but the lowest temperatures.", "The gap depends on the order: in r²SCAN+rVV10 and on the same k-points, another state, with opposed spins and no net moment, has a gap that is 0.06 eV wider."], "on_the_method": {"known_error": "We have no test on magnets or on bands as narrow as its electrons' and holes', whose masses depend strongly on the functional, and whose real carriers often hop as small polarons."}}, "run_times": {"this_property": ["r²SCAN+rVV10 single point with band energies, 4 runs (18 atoms, 72 k-points, spin-polarised): from 39 s (bands at 33 k-points) to 2.8 min (bands at 320 k-points) on 16 vCPUs (Intel Xeon), summing to 6.0 min.", "BoltzTraP2, band interpolation and Boltzmann transport (18 atoms, 20 bands, 174 irreducible k-points): 4 s on 4 vCPUs (Intel Xeon).", "Together these used 96 vCPU-minutes."]}}